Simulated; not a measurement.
{"formula": "Co2TiTe3", "space_group": "P2_1/m", "property": "altermagnetism and spin splitting", "method": {"name": "r²SCAN+rVV10", "program": "dft", "known_error": "Its classing of a given order agreed with a second analysis for all 137 antiferromagnets in our tests, so it is as sure as the calculated order and structure."}, "notes": ["The values leave out spin–orbit coupling.", "The remaining notes are on the crystal's structure and ground state.", "r²SCAN+rVV10 can give a metal moments that are too large, or that the real one lacks, and can choose the wrong order.", "r²SCAN puts the magnetic metals Cr, Fe and Co too low in energy beside many of their compounds, so this crystal's energy above the hull may be too high."], "caution": "The crystal's structure or ground state is in some doubt; see the notes after the results.", "structure": {"cell": {"a": 7.448, "b": 3.844, "c": 10.146, "beta": 106.86}, "sites": [["Co", "2e", 0.0347, 0.25, 0.4265], ["Co", "2e", 0.603, 0.25, 0.0851], ["Ti", "2e", 0.1839, 0.25, 0.6945], ["Te", "2e", 0.5599, 0.25, 0.8247], ["Te", "2e", 0.7365, 0.25, 0.5003], ["Te", "2e", 0.961, 0.25, 0.1669]], "relaxed_in": "r²SCAN+rVV10", "starting_structure": "a calculated one from the Alexandria database"}, "values": {"is_altermagnet": false, "largest_spin_moment_within_a_sphere_μB": 1.79}, "ground_state": {"method": "r²SCAN+rVV10", "program": "dft", "energy_above_hull_meV_per_atom": 71, "magnetic_order": "antiferromagnetic", "kind_of_order_is_decided_in_this_method": false}, "notes_on_the_results": {"notes": ["In the calculated order, spins are parallel out to 2.58 Å, and opposed in all of the Co2–Co2 pairs at 2.74 Å and in none of the Co1–Co1 pairs at 3.84 Å. An element's sites are numbered as they come in the structure. The real crystal's pattern can be another.", "It isn't an altermagnet, since a translation takes one spin's atoms to the other's, which makes the two spins' bands the same at every k-point. None of the orders that were searched is one.", "The remaining notes are on the crystal's structure and ground state.", "The magnetic order is undecided, since the lowest states are too close to rank with confidence.", "Against the structure on which the magnetic orders were first compared, the lowest one's relaxation strains the crystal by up to 1.5% and shifts atoms by up to 0.13 Å."]}}